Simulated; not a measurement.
{"formula": "Ca3Cd2O5", "space_group": "C2/m", "property": "Bader charges", "method": {"name": "r²SCAN, with Bader's analysis of the density", "program": "our DFT code", "known_error": "In our tests on over 100 crystals, our DFT code's and VASP's mean charges of an element differed by 0.01 e in the median, and by about 0.3 e at most, in perchlorates, where our DFT code's match a calculation with all the electrons."}, "notes": ["A Bader charge is not an oxidation state: in a salt it's usually smaller, and in an alloy it also counts how the atoms share the space.", "Our own script averages the atoms' charges, and gives any maximum of the density on a bond between two like atoms of a non-metal or metalloid to those atoms.", "The remaining notes are on the crystal's structure and ground state.", "The gap of an oxide of Zn, Cd, In or tetravalent Sn in r²SCAN is often half the real one."], "values": {"mean_charges_e": {"Ca": 1.54, "Cd": 1.19, "O": -1.4}, "mean_basin_volumes_Å3": {"Ca": 11.3, "Cd": 14.8, "O": 14.2}}, "structure": {"cell": {"a": 10.58, "b": 4.764, "c": 10.652, "beta": 89.95}, "sites": [["Ca", "4i", 0.0492, 0, 0.3515], ["Ca", "4i", 0.1482, 0, 0.0495], ["Ca", "4i", 0.2496, 0, 0.7474], ["Cd", "4i", 0.3497, 0, 0.4487], ["Cd", "4i", 0.4489, 0, 0.1491], ["O", "4i", 0.0505, 0, 0.8493], ["O", "4i", 0.1508, 0, 0.5493], ["O", "4i", 0.248, 0, 0.2492], ["O", "4i", 0.349, 0, 0.9487], ["O", "4i", 0.4513, 0, 0.6497]], "relaxed_in": "r²SCAN", "starting_structure": "a calculated one from the Open Quantum Materials Database"}, "ground_state": {"method": "r²SCAN", "program": "our DFT code", "energy_above_hull_meV_per_atom": 0, "magnetic_order": "none"}, "run_times": {"this_property": ["Our DFT code, r²SCAN single point with Bader charges (20 atoms, 160 k-points): 11 s on 16 vCPUs (Intel Xeon)."]}}